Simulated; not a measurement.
{"formula": "Ta2RhAl3", "space_group": "P6_3/mmc", "property": "electric field gradients and quadrupole couplings", "method": {"name": "r²SCAN", "program": "dft", "known_error": "In our tests on 74 crystals, 83 quadrupole couplings of various elements lay typically 10% from the measured ones, and within 25% four times in five, though small ones can be far off."}, "notes": ["The gradients are for atoms at rest. Vzz is the tensor's principal value of largest size. A coupling is the size of eQVzz/h, for the isotope's tabulated quadrupole moment Q (Stone, IAEA, INDC(NDS)-0833, 2021).", "Spin–orbit coupling is left out, which can move the gradients at and beside Ta. In our tests it moved some heavy elements' by next to nothing, and Bi's in Bi₂Se₃ by over half."], "caution": "Some of these results are doubtful; see the notes after them.", "values": {"sites": {"Ta": {"Vzz_1e21_V_per_m2": -5.31, "asymmetry": 0.0, "isotope": "181Ta", "quadrupole_coupling_size_MHz": 407, "highest_NQR_line_MHz": 87.3}, "Rh": {"Vzz_1e21_V_per_m2": 2.91, "asymmetry": 0.0}, "Al": {"Vzz_1e21_V_per_m2": -1.14, "asymmetry": 0.21, "Vzz_axis": "along c", "isotope": "27Al", "quadrupole_coupling_size_MHz": 4.04, "highest_NQR_line_MHz": 1.2}}}, "structure": {"cell": {"a": 5.148, "c": 7.953}, "sites": [["Ta", "4f", "1/3", "2/3", 0.0705], ["Rh", "2a", 0, 0, 0], ["Al", "6h", 0.8304, 0.6608, 0.25]], "relaxed_in": "r²SCAN", "starting_structure": "a calculated one from the Alexandria database"}, "ground_state": {"method": "r²SCAN", "program": "dft", "energy_above_hull_meV_per_atom": 0, "magnetic_order": "none"}, "notes_on_the_results": {"notes": ["By Löwdin's projections, Al's p orbital along the axis of Vzz holds 0.90 electrons, and the two across it 0.76 each on average. These counts move charge from anions to cations, so they compare only between sites with like neighbours, and to about 0.03 electron. In our tests an imbalance of under 0.2 electron followed the gradient poorly.", "At Ta and Rh, a coarser mesh of k-points may change the gradient by up to a quarter, or by 0.04 × 10²¹ V/m² where it is small."]}, "run_times": {"this_property": ["r²SCAN single point with electric field gradients (12 atoms, 1,176 k-points): 11 s on 16 vCPUs (AMD EPYC).", "r²SCAN single point with electric field gradients (12 atoms, 700 k-points): 11 s on 4 vCPUs (AMD EPYC).", "r²SCAN single point (12 atoms, 700 k-points): 14 s on 4 vCPUs (AMD EPYC).", "Together these used 4.6 vCPU-minutes."]}}